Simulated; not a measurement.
{"material": "amorphous Sn₆₈Zr₁₈In₁₄ oxide", "family": "amorphous oxide semiconductors", "design": {"base": "Sn", "second": "Zr", "second_percent": 18, "third": "In", "third_percent": 14, "fourth": null, "fourth_percent": 0}, "nominal_atomic_percent": {"In": 4.78, "O": 65.87, "Sn": 23.21, "Zr": 6.14}, "method": "One cell of this glass, which learned potentials quenched from the melt and DFT then relaxed. One cell's values scatter about the glass's. Springs kept the hot anions from pairing. So fast a quench leaves more disorder than a real glass has, and the composition may really crystallise or unmix. VASP then calculated the cells in r²SCAN+rVV10 at one k-point, without spin. A cell counts as relaxed if no force is over 0.15 eV/Å. A learned potential proposes how the ions follow a strain or a field, and directions in which it slides are pinned. That can leave one cell's modulus a fifth too high. The moduli are Voigt's averages, an upper bound. Neighbours are counted within 1.32 times the cation's usual distance to its three nearest anions, and their means are over the cations. The mean bond length averages each kind of bond's median. The formation energy is from the elements' crystals and molecules, whose runs had their own cutoff and k-meshes, with no correction. The electrons' responses are plain r²SCAN's. ε∞ is from our DFT code, by perturbation theory on a 3×3×3 mesh, with the cells as VASP had relaxed them. The ions' part of κ is VASP's, with Born charges from a finite field at one k-point. The spectrum is VASP's, of independent electrons on a 3×3×3 mesh, with the empty bands raised by HSE06's shift. Tauc's line is fitted where α is 30,000 to 200,000 per cm, and no gap is given where it ends well below the cells' lowest transitions. The index is at 633 nm, from our DFT code's ε∞, with that spectrum's dispersion.", "check_against_measurements": {"summary": "Against measurements on dense films and bulk glasses of oxides and oxynitrides, this method's mean error, and its root-mean-square error in a change, were: density 1% low and 5% (45 cases); Young's modulus 18% low and 21% (29 cases); index 1% high and 3% (34 cases); dielectric constant κ 3% low and 37% (76 cases); Tauc gap 13% low and 23% (31 cases, and 1 with no value). Over amorphous materials of all sorts, they were 1% high and 2% for 50 bond lengths, and 1% high and 13% for 53 coordination numbers. No formation energy or thermal conductivity was compared. Those cases had ε∞ from VASP's finite field at one k-point, so the index and κ with our DFT code's ε∞ haven't been compared with measurements.", "properties": {"density": {"bar": "met", "least_change_taken_as_resolved": "12%"}, "Young's modulus": {"bar": "missed, with an error in a change of 21% (23% among films), against a bar of 11% and 64% for predicting no change", "least_change_taken_as_resolved": "26%"}, "refractive index": {"bar": "missed, with an error in a change of 4.1% among films, against a bar of 3.5% and 19% for predicting no change", "least_change_taken_as_resolved": "7%"}, "dielectric constant κ": {"bar": "missed, with an error in a change of 37% (45% among films), against a bar of 15% and 90% for predicting no change", "least_change_taken_as_resolved": "57%"}, "mean bond length": {"bar": "missed, with an error in a change of 2.7% among films, against a bar of 2% and 22% for predicting no change", "least_change_taken_as_resolved": "4%"}, "mean coordination number": {"bar": "missed, with an error in a change of 13% (15% among films), against a bar of 10% and 69% for predicting no change", "least_change_taken_as_resolved": "17%"}}}, "atoms_in_the_cell": {"In": 4, "O": 64, "Sn": 23, "Zr": 6}, "density_g_per_cm3": 6.371, "youngs_modulus_gpa": 129.329, "mean_coordination": 6.0, "mean_bond_length_angstrom": 2.1, "formation_energy_ev_per_atom": -2.093, "static_dielectric_constant": 15.45, "refractive_index": 2.131, "tauc_gap_ev": 2.75, "bulk_modulus_gpa": 118.126, "shear_modulus_gpa": 49.08, "electronic_dielectric_constant": 4.348, "hse06_gap_between_levels_at_gamma_ev": 2.506, "failures": [], "structure_from_the_learned_potential": {"cubic_cell_side_angstrom": 10.755, "positions_angstrom": {"In": [[3.059, 9.413, 1.578], [7.339, 1.241, 7.626], [9.002, 0.811, 10.527], [6.87, 4.184, 3.108]], "O": [[3.829, 7.107, 2.503], [1.286, 5.811, 6.578], [3.675, 5.732, 5.537], [1.877, 0.503, 1.899], [0.044, 1.567, 9.758], [2.839, 8.327, 6.351], [3.343, 3.026, 5.637], [7.476, 7.832, 6.601], [4.915, 7.426, 7.814], [0.402, 5.073, 1.29], [4.443, 8.167, 0.165], [4.523, 10.074, 8.66], [0.651, 3.055, 6.118], [7.125, 9.918, 8.891], [6.567, 5.489, 0.062], [6.597, 4.337, 8.186], [0.556, 2.575, 2.957], [9.484, 2.605, 1.135], [10.106, 10.343, 1.267], [8.905, 10.374, 6.722], [9.531, 7.871, 1.456], [0.949, 3.973, 8.877], [5.214, 8.124, 5.018], [8.47, 5.125, 1.853], [4.108, 1.684, 2.979], [7.436, 8.987, 3.818], [3.592, 5.394, 0.579], [6.575, 5.49, 5.775], [6.981, 8.063, 0.855], [4.649, 3.035, 10.109], [2.872, 9.32, 3.735], [7.413, 1.89, 9.622], [4.693, 10.691, 0.787], [10.217, 7.569, 7.32], [8.629, 3.443, 3.97], [6.218, 0.651, 3.826], [0.919, 0.755, 4.687], [2.012, 9.78, 10.303], [0.005, 4.798, 4.457], [1.961, 3.082, 0.44], [1.598, 7.859, 1.317], [6.198, 6.156, 2.981], [2.569, 2.059, 8.633], [5.611, 3.368, 4.506], [1.649, 6.57, 3.94], [3.845, 4.717, 7.935], [0.299, 8.782, 4.938], [8.993, 0.147, 3.377], [2.634, 4.289, 3.09], [6.294, 10.519, 6.292], [9.267, 5.152, 6.884], [3.714, 10.747, 5.932], [10.408, 7.097, 10.021], [9.424, 2.374, 7.655], [8.871, 6.698, 4.37], [1.326, 0.016, 7.436], [2.009, 6.329, 9.083], [7.321, 10.73, 0.997], [5.472, 2.183, 6.924], [6.478, 2.924, 1.43], [7.912, 1.86, 5.691], [9.688, 9.721, 9.527], [7.995, 7.136, 9.07], [9.368, 4.798, 9.83]], "Sn": [[5.269, 6.612, 1.156], [2.755, 0.129, 8.882], [2.45, 2.448, 2.24], [3.123, 6.564, 7.467], [4.757, 1.533, 5.063], [1.798, 9.989, 5.49], [0.638, 1.996, 7.833], [6.513, 3.593, 10.133], [3.405, 7.493, 4.413], [4.94, 9.173, 6.793], [2.125, 6.007, 1.941], [5.855, 9.447, 10.321], [8.338, 9.307, 2.08], [6.974, 7.178, 4.628], [5.806, 1.133, 1.94], [9.375, 3.342, 5.861], [7.489, 5.992, 7.522], [0.124, 0.594, 2.913], [7.852, 10.702, 5.003], [10.733, 3.432, 10.592], [8.722, 8.843, 7.982], [1.949, 4.401, 5.099], [9.985, 4.115, 2.688]], "Zr": [[8.63, 6.403, 0.268], [0.263, 8.791, 0.083], [5.121, 4.104, 6.407], [0.058, 5.89, 8.445], [10.581, 6.919, 5.28], [3.055, 4.079, 9.689]]}}, "structure_relaxed_by_dft": {"cubic_cell_side_angstrom": 10.746, "positions_angstrom": {"In": [[3.063, 9.403, 1.572], [7.316, 1.223, 7.637], [9.008, 0.819, 10.525], [6.86, 4.188, 3.114]], "O": [[3.827, 7.11, 2.488], [1.281, 5.792, 6.566], [3.669, 5.723, 5.527], [1.886, 0.493, 1.904], [0.064, 1.563, 9.763], [2.849, 8.32, 6.359], [3.33, 3.016, 5.642], [7.455, 7.843, 6.589], [4.944, 7.39, 7.79], [0.393, 5.068, 1.289], [4.444, 8.144, 0.134], [4.52, 10.047, 8.648], [0.621, 3.046, 6.108], [7.12, 9.919, 8.87], [6.555, 5.491, 0.053], [6.577, 4.337, 8.183], [0.542, 2.558, 2.944], [9.461, 2.61, 1.133], [10.11, 10.326, 1.272], [8.91, 10.361, 6.698], [9.524, 7.86, 1.454], [0.96, 3.975, 8.866], [5.215, 8.12, 5.006], [8.454, 5.124, 1.859], [4.109, 1.685, 2.971], [7.437, 8.981, 3.811], [3.595, 5.377, 0.574], [6.564, 5.487, 5.766], [6.978, 8.064, 0.855], [4.661, 2.99, 10.107], [2.871, 9.311, 3.733], [7.406, 1.884, 9.627], [4.704, 10.675, 0.783], [10.208, 7.562, 7.299], [8.614, 3.455, 3.989], [6.213, 0.644, 3.818], [0.95, 0.772, 4.688], [2.018, 9.778, 10.3], [0.018, 4.813, 4.433], [1.957, 3.077, 0.445], [1.599, 7.847, 1.31], [6.183, 6.16, 2.98], [2.577, 2.058, 8.624], [5.606, 3.358, 4.505], [1.653, 6.584, 3.931], [3.835, 4.716, 7.939], [0.292, 8.8, 4.913], [8.992, 0.166, 3.38], [2.619, 4.282, 3.088], [6.286, 10.511, 6.282], [9.231, 5.156, 6.88], [3.715, 10.732, 5.934], [10.388, 7.075, 10.015], [9.403, 2.378, 7.688], [8.868, 6.704, 4.345], [1.325, 0.012, 7.432], [1.983, 6.381, 9.065], [7.325, 10.729, 1.001], [5.461, 2.18, 6.926], [6.469, 2.933, 1.432], [7.899, 1.856, 5.702], [9.677, 9.71, 9.522], [7.979, 7.146, 9.065], [9.343, 4.78, 9.819]], "Sn": [[5.263, 6.606, 1.152], [2.757, 0.13, 8.871], [2.443, 2.439, 2.242], [3.121, 6.557, 7.461], [4.752, 1.525, 5.062], [1.808, 9.979, 5.486], [0.633, 1.998, 7.832], [6.52, 3.59, 10.128], [3.415, 7.485, 4.404], [4.95, 9.154, 6.787], [2.118, 5.996, 1.937], [5.86, 9.433, 10.31], [8.336, 9.305, 2.075], [6.974, 7.174, 4.62], [5.808, 1.137, 1.935], [9.332, 3.339, 5.887], [7.449, 6.009, 7.525], [0.138, 0.57, 2.923], [7.843, 10.695, 4.995], [10.721, 3.437, 10.582], [8.724, 8.84, 7.964], [1.941, 4.386, 5.097], [9.967, 4.106, 2.692]], "Zr": [[8.62, 6.394, 0.271], [0.265, 8.771, 0.077], [5.114, 4.099, 6.406], [0.047, 5.883, 8.428], [10.585, 6.92, 5.248], [3.074, 4.046, 9.692]]}}, "run_times": ["r²SCAN response to a field in our DFT code, 4 runs (97 to 102 atoms): 28 to 32 s each on one H100."]}